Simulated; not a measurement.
{"material": "amorphous SiO₂/largely crystalline HfO₂ with an oxide layer of 50% Dy and 50% Sn", "family": "dipole layers between amorphous silica and largely crystalline hafnia", "design": {"dopant": "Sn", "codopant": "Dy", "share": 50}, "added_cations_1e14_per_cm2": {"Dy": 3.63, "Sn": 3.63}, "method": "Learned potentials made this structure. NEP89 quenched the two films, and PET-MAD relaxed them, and then, with every mass set to 25 u, melted the middle of the stack at 5000 K, held it at 3200 K for 4.5 ps, cooled it to 1400 K in 9 ps and then to 100 K, and relaxed it. r²SCAN in our DFT code at 500 eV (PAW, Γ point, dipole correction) then relaxed it for up to 12 steps, towards 0.12 eV/Å. Atoms tagged 0 stayed where the potentials put them, and those tagged 2 moved as one body. The undoped stacks' and crystalline oxides' values were calculated beforehand in our DFT code, with the same PAW files. A threshold shift is the vacuum step of a blank, which is the same stack with a layer of HfO₂, less this stack's. The learned potential is poor for open 4f shells, so it melted Y in place of Dy, and only the DFT relaxation tells the two apart. There Dy is trivalent, with its 4f electrons held in the core, so their levels are left out of the gap.", "check_against_measurements": "This method missed its check: for six elements, differences between mean shifts were 0.32 V off, where 0.25 was allowed and predicting no change gives 0.44. That supports a large change's direction, and not its size. The other quantities are unchecked. Measured with Dy alone, in other stacks: about −0.25 V from a 1 nm cap, of which an unknown share reached the interface (Van Elshocht et al., Journal of Vacuum Science and Technology B 27, 209, 2009). No measured shift was compared for Sn.", "limits": "There is no silicon channel, gate metal or fixed charge, and the layer was put at the interface by hand. The potentials have no explicit long-range electrostatics. PET-MAD's energies favour large dipoles more than r²SCAN's do, so it probably exaggerates differences between layers. The slab's free faces can set its gap. The melt's height is fixed by an assumed volume for each oxide, which the added thickness mostly repeats.", "note": "This is one small glass. Its step scatters from glass to glass by 0.6 to 1.2 V, depending on the layer, so only the mean of many is a prediction. A state's shares are as our DFT code divides it among the atoms, and another division would give other shares.", "caution": "Some of these results are doubtful; see the notes after them.", "zero_of_the_shifts": "The blank only adds HfO₂ to HfO₂, which should shift nothing, yet its vacuum step lies 0.26 ± 0.05 V from that of the stack with no layer, for an unknown cause. So the zero of these shifts is unsure by about that much, and those from the blank were mostly more negative than the measured ones. This layer's mean shift is negative from the blank and positive from the stack with no layer, so the calculation doesn't show which way it moves a threshold.", "threshold_shift_of_all_cells_V": {"mean": -0.231, "standard_error": 0.069, "cells": 121, "mean_from_the_stack_with_no_layer": 0.03}, "r2SCAN": {"vacuum_step_hafnia_less_silica_eV": 0.745, "slab_gap_eV": 2.474, "highest_filled_state_shares": {"Si": 0.0, "O": 0.97, "Hf": 0.03, "Dy": 0.0, "Sn": 0.0}, "lowest_empty_state_shares": {"Si": 0.05, "O": 0.58, "Hf": 0.01, "Dy": 0.02, "Sn": 0.34}, "threshold_shift_V": -1.142, "largest_force_left_eV_per_angstrom": 0.111, "dopants": {"Dy": {"effective_coordination_number": 5.03, "oxygen_bond_angstrom": 2.26, "share_of_its_oxygens_on_Si": 0.44, "share_of_its_oxygens_on_Hf": 0.56}, "Sn": {"effective_coordination_number": 5.04, "oxygen_bond_angstrom": 2.041, "share_of_its_oxygens_on_Si": 0.42, "share_of_its_oxygens_on_Hf": 0.53}}, "Si_O_Si_bridges": 41, "oxygens_on_one_Si": 14, "O_O_bonds": 0}, "structure_from_the_learned_potentials": {"cell_angstrom": [10.5, 10.5, 30.0], "elements": "Si O O Si Si Si Si O O Si Si O Si O O O O O O Si O O Si O O O O Si O Si O Si O O O O O O Si O O O Si O Si O Si Si O Si O Si Si O O Si O O O O O O O Si O Si O O O O O O O O O O Hf O O O O O O Hf Hf O Hf Hf Hf Hf O Hf O O Hf Hf Hf O O O O O O Hf Hf O O O O O O O Hf O O Hf O O O O O Hf O Hf O O O O O O O Hf O Hf O Hf Hf O O O Hf O Hf Hf O O O Dy Sn Sn O Dy O O O O O Dy Sn O O Sn O Dy O O", "tags": "1110011111001010100011011001101010001010101110000111001010011011011101011112112112111111121112112111212211211121221112212111221212211211211122111111111111111111111111", "positions_angstrom": [[10.347, 1.235, 12.35], [4.348, 4.335, 10.733], [2.598, 8.499, 10.893], [3.596, 3.694, 6.563], [5.059, 10.08, 8.383], [6.847, 3.347, 15.696], [0.439, 7.107, 14.294], [10.228, 10.071, 12.303], [4.386, 8.739, 12.69], [1.472, 7.442, 11.323], [6.963, 6.134, 8.15], [6.933, 4.547, 8.441], [9.771, 9.371, 10.888], [4.485, 0.013, 5.173], [6.274, 4.691, 15.053], [4.47, 0.942, 7.687], [8.731, 4.218, 13.16], [0.477, 1.61, 7.83], [4.698, 9.013, 7.235], [1.615, 8.083, 7.022], [4.029, 5.278, 13.217], [10.245, 5.816, 9.251], [4.222, 6.594, 6.516], [10.455, 4.228, 11.249], [7.813, 3.766, 10.744], [10.227, 4.294, 7.172], [6.672, 10.283, 8.55], [3.814, 9.441, 11.344], [1.042, 1.498, 11.268], [5.058, 1.201, 6.17], [9.159, 4.6, 18.923], [3.952, 9.093, 5.771], [9.921, 10.374, 9.635], [4.401, 7.62, 5.235], [2.312, 8.982, 5.813], [0.42, 6.954, 6.95], [1.283, 7.319, 12.92], [8.428, 6.353, 7.448], [4.342, 3.188, 9.563], [5.656, 6.439, 7.258], [0.151, 8.044, 10.648], [4.059, 3.789, 8.111], [2.595, 1.76, 11.389], [3.273, 2.041, 9.965], [7.203, 3.243, 9.336], [4.502, 2.638, 5.719], [7.608, 0.792, 7.651], [0.862, 3.185, 7.647], [8.03, 2.126, 8.522], [7.565, 7.293, 11.015], [0.236, 1.942, 13.785], [0.807, 4.92, 10.068], [9.959, 5.845, 7.688], [2.048, 3.235, 6.547], [8.259, 8.773, 11.052], [10.395, 0.1, 8.084], [6.884, 6.974, 9.571], [1.39, 3.783, 9.074], [3.802, 5.15, 5.915], [4.566, 9.738, 9.917], [3.375, 0.422, 12.0], [8.996, 0.065, 7.222], [0.564, 5.472, 14.609], [4.212, 3.927, 12.315], [0.916, 9.347, 7.823], [8.917, 4.587, 11.617], [5.804, 2.506, 9.66], [6.607, 7.39, 12.341], [6.688, 1.162, 6.334], [1.85, 5.977, 10.713], [2.917, 7.122, 7.431], [7.993, 9.631, 15.703], [3.906, 10.276, 20.882], [1.274, 3.718, 20.358], [0.487, 9.261, 19.878], [6.768, 0.19, 24.827], [4.334, 3.22, 18.639], [8.654, 6.158, 11.373], [8.698, 5.966, 23.187], [6.772, 10.459, 13.244], [7.986, 1.029, 18.015], [9.962, 3.926, 22.446], [4.431, 4.573, 17.136], [9.731, 8.766, 16.341], [1.784, 1.475, 16.547], [6.05, 1.934, 15.32], [3.019, 8.984, 16.268], [5.765, 6.211, 19.966], [0.266, 2.272, 21.438], [5.296, 5.766, 23.697], [0.551, 6.123, 19.711], [5.597, 2.238, 21.856], [2.805, 7.814, 20.862], [3.608, 9.358, 23.655], [6.69, 10.075, 20.098], [10.409, 5.856, 21.83], [7.634, 7.544, 22.481], [2.334, 2.781, 18.076], [4.587, 6.942, 18.524], [2.999, 2.584, 15.34], [6.68, 4.768, 24.671], [1.855, 5.439, 17.645], [0.4, 7.467, 22.951], [5.528, 9.809, 23.637], [2.475, 9.772, 19.586], [6.498, 8.167, 20.823], [7.442, 2.633, 22.738], [6.245, 5.966, 21.958], [2.808, 0.123, 17.741], [9.153, 7.362, 20.971], [2.02, 2.429, 22.572], [6.143, 4.193, 19.602], [2.772, 0.501, 22.4], [6.094, 7.837, 23.807], [2.366, 0.023, 15.163], [7.756, 2.969, 18.947], [3.728, 5.122, 20.052], [6.413, 0.222, 22.02], [4.654, 4.053, 22.674], [0.428, 3.252, 16.426], [3.542, 6.498, 24.199], [2.939, 3.995, 21.64], [7.206, 6.499, 18.592], [9.174, 6.808, 18.804], [8.577, 9.224, 23.098], [9.921, 0.758, 22.542], [4.809, 9.913, 15.766], [8.933, 2.353, 24.776], [8.635, 10.108, 20.491], [1.869, 5.592, 22.165], [4.488, 1.244, 23.224], [9.703, 0.158, 18.868], [6.692, 1.731, 20.187], [8.21, 0.882, 23.658], [8.288, 2.761, 15.098], [10.197, 9.246, 21.821], [8.334, 4.009, 23.872], [9.749, 2.162, 19.572], [1.53, 0.847, 20.611], [4.026, 2.545, 20.591], [2.492, 7.625, 22.955], [1.487, 9.556, 22.703], [6.324, 0.296, 16.893], [0.631, 4.108, 18.521], [8.938, 1.708, 11.83], [2.319, 8.26, 18.081], [5.294, 2.839, 12.795], [5.908, 6.159, 16.747], [2.61, 6.601, 19.178], [10.024, 3.644, 14.644], [9.414, 7.81, 14.265], [2.794, 4.765, 15.786], [9.644, 6.835, 16.912], [7.189, 3.729, 17.213], [0.159, 0.065, 17.019], [5.282, 1.756, 17.832], [3.8, 7.049, 15.41], [4.195, 1.053, 14.304], [4.891, 7.047, 13.651], [2.828, 3.014, 12.406], [6.377, 7.506, 14.906], [7.536, 8.788, 13.9], [1.119, 8.06, 15.451], [7.31, 2.051, 13.099], [8.958, 8.842, 18.204], [5.922, 9.59, 18.347]]}, "structure_after_r2SCAN": {"cell_angstrom": [10.5, 10.5, 30.0], "elements": "Si O O Si Si Si Si O O Si Si O Si O O O O O O Si O O Si O O O O Si O Si O Si O O O O O O Si O O O Si O Si O Si Si O Si O Si Si O O Si O O O O O O O Si O Si O O O O O O O O O O Hf O O O O O O Hf Hf O Hf Hf Hf Hf O Hf O O Hf Hf Hf O O O O O O Hf Hf O O O O O O O Hf O O Hf O O O O O Hf O Hf O O O O O O O Hf O Hf O Hf Hf O O O Hf O Hf Hf O O O Dy Sn Sn O Dy O O O O O Dy Sn O O Sn O Dy O O", "tags": "1110011111001010100011011001101010001010101110000111001010011011011101011112112112111111121112112111212211211121221112212111221212211211211122111111111111111111111111", "positions_angstrom": [[10.321, 1.202, 12.294], [4.318, 4.315, 10.694], [2.546, 8.516, 10.814], [3.596, 3.694, 6.563], [5.059, 10.08, 8.383], [6.773, 3.283, 15.542], [0.372, 7.033, 14.197], [10.202, 10.04, 12.268], [4.336, 8.645, 12.624], [1.445, 7.44, 11.262], [6.963, 6.134, 8.15], [6.933, 4.547, 8.441], [9.74, 9.344, 10.861], [4.485, 0.013, 5.173], [6.198, 4.598, 14.845], [4.47, 0.942, 7.687], [8.688, 4.224, 13.13], [0.477, 1.61, 7.83], [4.698, 9.013, 7.235], [1.615, 8.083, 7.022], [3.968, 5.213, 13.161], [10.227, 5.794, 9.246], [4.222, 6.594, 6.516], [10.444, 4.229, 11.243], [7.801, 3.75, 10.728], [10.227, 4.294, 7.172], [6.672, 10.283, 8.55], [3.788, 9.399, 11.307], [1.02, 1.436, 11.204], [5.058, 1.201, 6.17], [9.079, 4.486, 18.756], [3.952, 9.093, 5.771], [9.895, 10.36, 9.616], [4.401, 7.62, 5.235], [2.312, 8.982, 5.813], [0.42, 6.954, 6.95], [1.248, 7.278, 12.845], [8.428, 6.353, 7.448], [4.332, 3.158, 9.548], [5.656, 6.439, 7.258], [0.115, 8.023, 10.584], [4.059, 3.789, 8.111], [2.566, 1.715, 11.335], [3.263, 2.001, 9.918], [7.191, 3.239, 9.328], [4.502, 2.638, 5.719], [7.608, 0.792, 7.651], [0.862, 3.185, 7.647], [8.03, 2.126, 8.522], [7.54, 7.272, 10.989], [0.211, 1.914, 13.716], [0.8, 4.913, 10.067], [9.959, 5.845, 7.688], [2.048, 3.235, 6.547], [8.229, 8.75, 11.018], [10.395, 0.1, 8.084], [6.854, 6.98, 9.545], [1.39, 3.783, 9.074], [3.802, 5.15, 5.915], [4.565, 9.715, 9.896], [3.35, 0.382, 11.952], [8.996, 0.065, 7.222], [0.509, 5.401, 14.492], [4.164, 3.871, 12.265], [0.916, 9.347, 7.823], [8.898, 4.579, 11.598], [5.798, 2.486, 9.634], [6.561, 7.33, 12.29], [6.688, 1.162, 6.334], [1.854, 5.983, 10.649], [2.917, 7.122, 7.431], [7.949, 9.583, 15.579], [3.836, 10.15, 20.714], [1.188, 3.589, 20.219], [0.396, 9.131, 19.72], [6.685, 0.055, 24.676], [4.239, 3.125, 18.503], [8.634, 6.143, 11.325], [8.615, 5.832, 23.036], [6.73, 10.368, 13.126], [7.95, 0.978, 17.802], [9.879, 3.791, 22.294], [4.364, 4.451, 16.972], [9.672, 8.682, 16.228], [1.702, 1.38, 16.415], [5.988, 1.863, 15.186], [2.963, 8.906, 16.134], [5.689, 6.1, 19.829], [0.175, 2.15, 21.305], [5.213, 5.632, 23.545], [0.482, 5.998, 19.545], [5.518, 2.112, 21.708], [2.732, 7.688, 20.693], [3.526, 9.223, 23.504], [6.579, 9.945, 19.97], [10.324, 5.719, 21.686], [7.552, 7.41, 22.33], [2.252, 2.654, 17.953], [4.529, 6.808, 18.355], [2.93, 2.5, 15.226], [6.598, 4.633, 24.52], [1.797, 5.312, 17.495], [0.318, 7.332, 22.8], [5.445, 9.674, 23.485], [2.393, 9.645, 19.437], [6.399, 8.039, 20.677], [7.359, 2.498, 22.586], [6.162, 5.827, 21.802], [2.746, 0.02, 17.589], [9.067, 7.231, 20.82], [1.937, 2.295, 22.42], [6.056, 4.077, 19.431], [2.69, 0.366, 22.248], [6.011, 7.702, 23.656], [2.297, -0.063, 15.021], [7.654, 2.861, 18.772], [3.64, 4.994, 19.897], [6.331, 0.087, 21.868], [4.571, 3.918, 22.522], [0.34, 3.157, 16.322], [3.459, 6.363, 24.048], [2.855, 3.861, 21.498], [7.147, 6.388, 18.48], [9.11, 6.716, 18.669], [8.494, 9.089, 22.947], [9.838, 0.623, 22.391], [4.754, 9.841, 15.608], [8.85, 2.219, 24.625], [8.531, 9.976, 20.324], [1.786, 5.458, 22.013], [4.406, 1.109, 23.072], [9.621, 0.068, 18.744], [6.638, 1.609, 20.041], [8.127, 0.747, 23.506], [8.221, 2.674, 14.969], [10.115, 9.116, 21.676], [8.252, 3.874, 23.721], [9.636, 2.045, 19.462], [1.433, 0.71, 20.452], [3.951, 2.42, 20.44], [2.409, 7.49, 22.803], [1.404, 9.422, 22.552], [6.273, 0.225, 16.754], [0.552, 4.008, 18.392], [8.92, 1.686, 11.763], [2.258, 8.145, 17.926], [5.223, 2.745, 12.683], [5.898, 5.982, 16.652], [2.552, 6.482, 19.007], [9.954, 3.591, 14.573], [9.352, 7.734, 14.134], [2.742, 4.691, 15.634], [9.58, 6.736, 16.767], [7.111, 3.744, 17.04], [0.093, -0.032, 16.896], [5.272, 1.706, 17.702], [3.717, 6.964, 15.291], [4.121, 0.984, 14.209], [4.851, 6.961, 13.606], [2.764, 2.985, 12.33], [6.328, 7.419, 14.852], [7.465, 8.708, 13.832], [1.048, 7.99, 15.346], [7.237, 1.953, 13.0], [8.873, 8.747, 18.057], [5.864, 9.508, 18.182]]}, "notes_on_the_results": {"known_limit": "Where our DFT code holds a lanthanide's 4f shell in the core, it uses pslibrary's PAW files with an added f projector. That projector was set by agreement with VASP, so a repeat in VASP isn't wholly independent. "}, "run_times": ["melt and quench of 2 cells with the learned potential PET-MAD, 64 runs (166 atoms): 2,540 to 7,335 s each on 4 vCPUs (AMD EPYC, Intel Xeon).", "r²SCAN relaxation in our DFT code, 127 runs (166 atoms): 110 to 2,167 s each on 16 vCPUs (AMD EPYC, Intel Xeon).", "HSE06 single point in our DFT code, 3 runs (166 atoms): 571 to 743 s each on 16 vCPUs (AMD EPYC)."]}